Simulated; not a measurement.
{"material": "amorphous Ga₀.₆Ta₀.₄O₁.₉ on 4H-SiC", "family": "amorphous insulators on GaN and silicon carbide", "design": {"channel": "4H-SiC", "host": "Ga", "guest": "Ta", "share": 0.4, "nitrogen": 0}, "what": "one periodic stack of amorphous Ga₀.₆Ta₀.₄O₁.₉ and 4H-SiC(0001), with two interfaces", "formula": "Ga22Ta14C120H24O80Si120", "method": "Quenched from the melt with the learned potential PET-MAD, and partly relaxed in r²SCAN with the channel's inner planes held. The barriers use this stack's line-up, HSE06 edges for the channel, and dielectric-dependent PBE0 edges for the vibrating glass. The channel is two mirrored halves, whose backs are capped with hydrogen and face each other across a gap.", "check_against_measurements": {"summary": "Barriers for holes were compared with 18 photoemission values from three groups, mostly of simple oxides on GaN. A change of insulator within one group's values was 0.63 eV off, against 1.03 eV for predicting no change, but among the metal oxides alone it was hardly better than predicting no change. Barriers for electrons failed the same check (1.6 eV off, no better than no change), and oxynitrides, the interface's own dipole and the other properties are unchecked.", "properties": {"barrier for holes": {"bar": "missed, with an error in a change of 0.63 eV, where 0.5 was allowed and predicting no change gives 1.03", "least_change_taken_as_resolved": "0.65 eV"}}, "failed": {"barrier for electrons": "an error in a change of 1.63 eV, against a bar of 0.50 and 1.60 for predicting no change"}}, "known_limit": "Against 12 measured cases on GaN and SiC, ten of this method's conduction edges were within about 0.8 eV, as often high as low. MgO's was about 3 eV too low, and that of an oxide of Al and Ti 1.5 eV too high. So a change in the barrier for electrons between insulators was no better than predicting none.", "caveats": ["By our own rule, a cell is partly crystallised if its cations' strongest Bragg peak is over half a perfect crystal's. Glassy ones have 0.15 to 0.4 of it, and some lie between.", "The hybrid's gaps of these glasses can miss those of real films by about 2 eV either way. Silica's is 9.9 eV against a measured 8.9 (Afanas'ev and Stesmans, 2000), and MgO's barriers on GaN are 2.3 eV for holes and 0.1 for electrons, against a measured 1.2 and 2.8 (Supardan and colleagues, 2019)."], "quench_ps": 14.4, "partly_crystallised": false, "strongest_bragg_peak_of_the_cations": 0.5, "barriers_ev": {"electrons": 0.521, "holes": 2.232}, "r2scan_gap_at_one_k_point_ev": 1.65, "largest_force_left_ev_angstrom": 0.039, "structure_from_learned_potential": {"lattice_angstrom": [[9.228, 5.328, 0.0], [-9.228, 5.328, 0.0], [0.0, 0.0, 45.358]], "sites_fractional": [["Si", 0.999, 0.5014, 0.6031], ["Si", 0.1667, 0.8339, 0.605], ["Si", 0.0032, 0.9967, 0.6067], ["Si", 0.1638, 0.3334, 0.6035], ["Si", 0.3333, 0.6667, 0.6045], ["Si", 0.3367, 0.1698, 0.6042], ["Si", 0.4981, 0.4981, 0.6049], ["Si", 0.6647, 0.8327, 0.6058], ["Si", 0.5007, 0.0019, 0.6042], ["Si", 0.6671, 0.3384, 0.6045], ["Si", 0.8346, 0.6678, 0.6022], ["Si", 0.835, 0.1688, 0.6034], ["C", 0.1668, 0.667, 0.5907], ["C", 0.3341, 0.0014, 0.5909], ["C", 0.1666, 0.1664, 0.5916], ["C", 0.3325, 0.4991, 0.5907], ["C", 0.501, 0.8344, 0.5907], ["C", 0.5012, 0.3351, 0.5898], ["C", 0.6649, 0.6677, 0.5913], ["C", 0.8343, 0.9994, 0.5923], ["C", 0.6684, 0.1702, 0.5908], ["C", 0.8334, 0.5005, 0.5895], ["C", 0.0011, 0.8342, 0.5899], ["C", 0.9988, 0.3344, 0.5896], ["Si", 0.1666, 0.6669, 0.5489], ["Si", 0.3333, 0.0002, 0.549], ["Si", 0.1665, 0.1662, 0.5493], ["Si", 0.3332, 0.4996, 0.5489], ["Si", 0.5003, 0.8335, 0.549], ["Si", 0.5002, 0.3336, 0.5486], ["Si", 0.6659, 0.6672, 0.549], ["Si", 0.8334, 0.9994, 0.5495], ["Si", 0.6669, 0.1675, 0.5489], ["Si", 0.8333, 0.4998, 0.5482], ["Si", 0.0005, 0.834, 0.5487], ["Si", 0.9996, 0.3335, 0.5482], ["C", 0.1667, 0.5, 0.5349], ["C", 0.3333, 0.8333, 0.5349], ["C", 0.1667, 1.0, 0.5349], ["C", 0.3333, 0.3333, 0.5349], ["C", 0.5, 0.6667, 0.5349], ["C", 0.5, 0.1667, 0.5349], ["C", 0.6667, 0.5, 0.5349], ["C", 0.8333, 0.8333, 0.5349], ["C", 0.6667, 1.0, 0.5349], ["C", 0.8333, 0.3333, 0.5349], ["C", 0.0, 0.6667, 0.5349], ["C", 0.0, 0.1667, 0.5349], ["Si", 0.1667, 0.5, 0.4932], ["Si", 0.3333, 0.8333, 0.4932], ["Si", 0.1667, 1.0, 0.4932], ["Si", 0.3333, 0.3333, 0.4932], ["Si", 0.5, 0.6667, 0.4932], ["Si", 0.5, 0.1667, 0.4932], ["Si", 0.6667, 0.5, 0.4932], ["Si", 0.8333, 0.8333, 0.4932], ["Si", 0.6667, 1.0, 0.4932], ["Si", 0.8333, 0.3333, 0.4932], ["Si", 0.0, 0.6667, 0.4932], ["Si", 0.0, 0.1667, 0.4932], ["C", 0.1667, 0.6667, 0.4793], ["C", 0.3333, 0.0, 0.4793], ["C", 0.1667, 0.1667, 0.4793], ["C", 0.3333, 0.5, 0.4793], ["C", 0.5, 0.8333, 0.4793], ["C", 0.5, 0.3333, 0.4793], ["C", 0.6667, 0.6667, 0.4793], ["C", 0.8333, 0.0, 0.4793], ["C", 0.6667, 0.1667, 0.4793], ["C", 0.8333, 0.5, 0.4793], ["C", 0.0, 0.8333, 0.4793], ["C", 0.0, 0.3333, 0.4793], ["Si", 0.1667, 0.6667, 0.4376], ["Si", 0.3333, 0.0, 0.4376], ["Si", 0.1667, 0.1667, 0.4376], ["Si", 0.3333, 0.5, 0.4376], ["Si", 0.5, 0.8333, 0.4376], ["Si", 0.5, 0.3333, 0.4376], ["Si", 0.6667, 0.6667, 0.4376], ["Si", 0.8333, 0.0, 0.4376], ["Si", 0.6667, 0.1667, 0.4376], ["Si", 0.8333, 0.5, 0.4376], ["Si", 0.0, 0.8333, 0.4376], ["Si", 0.0, 0.3333, 0.4376], ["C", 1.0, 0.5, 0.4239], ["C", 0.1667, 0.8333, 0.4239], ["C", 0.0, 0.0, 0.4239], ["C", 0.1667, 0.3333, 0.4239], ["C", 0.3333, 0.6667, 0.4239], ["C", 0.3333, 0.1667, 0.4239], ["C", 0.5, 0.5, 0.4239], ["C", 0.6667, 0.8333, 0.4239], ["C", 0.5, 1.0, 0.4239], ["C", 0.6667, 0.3333, 0.4239], ["C", 0.8333, 0.6667, 0.4239], ["C", 0.8333, 0.1667, 0.4239], ["Si", 1.0, 0.5, 0.3821], ["Si", 0.1667, 0.8333, 0.3821], ["Si", 0.0, 0.0, 0.3821], ["Si", 0.1667, 0.3333, 0.3821], ["Si", 0.3333, 0.6667, 0.3821], ["Si", 0.3333, 0.1667, 0.3821], ["Si", 0.5, 0.5, 0.3821], ["Si", 0.6667, 0.8333, 0.3821], ["Si", 0.5, 1.0, 0.3821], ["Si", 0.6667, 0.3333, 0.3821], ["Si", 0.8333, 0.6667, 0.3821], ["Si", 0.8333, 0.1667, 0.3821], ["C", 0.1667, 0.6667, 0.3682], ["C", 0.3333, 0.0, 0.3682], ["C", 0.1667, 0.1667, 0.3682], ["C", 0.3333, 0.5, 0.3682], ["C", 0.5, 0.8333, 0.3682], ["C", 0.5, 0.3333, 0.3682], ["C", 0.6667, 0.6667, 0.3682], ["C", 0.8333, 0.0, 0.3682], ["C", 0.6667, 0.1667, 0.3682], ["C", 0.8333, 0.5, 0.3682], ["C", 0.0, 0.8333, 0.3682], ["C", 0.0, 0.3333, 0.3682], ["H", 0.1667, 0.6667, 0.3446], ["H", 0.3333, 0.0, 0.3446], ["H", 0.1667, 0.1667, 0.3446], ["H", 0.3333, 0.5, 0.3446], ["H", 0.5, 0.8333, 0.3446], ["H", 0.5, 0.3333, 0.3446], ["H", 0.6667, 0.6667, 0.3446], ["H", 0.8333, 0.0, 0.3446], ["H", 0.6667, 0.1667, 0.3446], ["H", 0.8333, 0.5, 0.3446], ["H", 0.0, 0.8333, 0.3446], ["H", 0.0, 0.3333, 0.3446], ["Si", 0.9997, 0.501, 0.001], ["Si", 0.1676, 0.8308, 0.9997], ["Si", 0.9988, 0.0055, 0.0005], ["Si", 0.1668, 0.3351, 0.0003], ["Si", 0.3311, 0.6668, 1.0], ["Si", 0.3246, 0.1619, 0.9974], ["Si", 0.4984, 0.5041, 0.9997], ["Si", 0.6683, 0.8352, 0.9991], ["Si", 0.5062, 0.0083, 0.9984], ["Si", 0.6689, 0.3355, 0.0001], ["Si", 0.8312, 0.6675, 0.0002], ["Si", 0.835, 0.1716, 1.0], ["C", 0.1666, 0.6664, 0.0148], ["C", 0.3346, 0.0007, 0.0124], ["C", 0.1658, 0.1686, 0.0141], ["C", 0.3325, 0.5017, 0.0141], ["C", 0.5001, 0.836, 0.012], ["C", 0.4973, 0.3326, 0.0114], ["C", 0.6659, 0.668, 0.0141], ["C", 0.8318, 0.0028, 0.014], ["C", 0.6692, 0.1708, 0.0143], ["C", 0.8329, 0.5024, 0.0141], ["C", 0.0005, 0.8357, 0.0127], ["C", 0.0008, 0.3349, 0.0142], ["Si", 0.1669, 0.6667, 0.0558], ["Si", 0.3338, 0.0003, 0.0547], ["Si", 0.1667, 0.167, 0.0554], ["Si", 0.3331, 0.5003, 0.0555], ["Si", 0.5, 0.834, 0.0547], ["Si", 0.4991, 0.3328, 0.0545], ["Si", 0.6664, 0.6669, 0.0554], ["Si", 0.8329, 0.0006, 0.0554], ["Si", 0.6671, 0.1672, 0.0556], ["Si", 0.8331, 0.5004, 0.0556], ["Si", 0.0002, 0.8338, 0.0551], ["Si", 0.0001, 0.3333, 0.0556], ["C", 0.1667, 0.5, 0.0693], ["C", 0.3333, 0.8333, 0.0693], ["C", 0.1667, 1.0, 0.0693], ["C", 0.3333, 0.3333, 0.0693], ["C", 0.5, 0.6667, 0.0693], ["C", 0.5, 0.1667, 0.0693], ["C", 0.6667, 0.5, 0.0693], ["C", 0.8333, 0.8333, 0.0693], ["C", 0.6667, 1.0, 0.0693], ["C", 0.8333, 0.3333, 0.0693], ["C", 0.0, 0.6667, 0.0693], ["C", 0.0, 0.1667, 0.0693], ["Si", 0.1667, 0.5, 0.111], ["Si", 0.3333, 0.8333, 0.111], ["Si", 0.1667, 1.0, 0.111], ["Si", 0.3333, 0.3333, 0.111], ["Si", 0.5, 0.6667, 0.111], ["Si", 0.5, 0.1667, 0.111], ["Si", 0.6667, 0.5, 0.111], ["Si", 0.8333, 0.8333, 0.111], ["Si", 0.6667, 1.0, 0.111], ["Si", 0.8333, 0.3333, 0.111], ["Si", 0.0, 0.6667, 0.111], ["Si", 0.0, 0.1667, 0.111], ["C", 0.1667, 0.6667, 0.1249], ["C", 0.3333, 0.0, 0.1249], ["C", 0.1667, 0.1667, 0.1249], ["C", 0.3333, 0.5, 0.1249], ["C", 0.5, 0.8333, 0.1249], ["C", 0.5, 0.3333, 0.1249], ["C", 0.6667, 0.6667, 0.1249], ["C", 0.8333, 0.0, 0.1249], ["C", 0.6667, 0.1667, 0.1249], ["C", 0.8333, 0.5, 0.1249], ["C", 0.0, 0.8333, 0.1249], ["C", 0.0, 0.3333, 0.1249], ["Si", 0.1667, 0.6667, 0.1665], ["Si", 0.3333, 0.0, 0.1665], ["Si", 0.1667, 0.1667, 0.1665], ["Si", 0.3333, 0.5, 0.1665], ["Si", 0.5, 0.8333, 0.1665], ["Si", 0.5, 0.3333, 0.1665], ["Si", 0.6667, 0.6667, 0.1665], ["Si", 0.8333, 0.0, 0.1665], ["Si", 0.6667, 0.1667, 0.1665], ["Si", 0.8333, 0.5, 0.1665], ["Si", 0.0, 0.8333, 0.1665], ["Si", 0.0, 0.3333, 0.1665], ["C", 1.0, 0.5, 0.1803], ["C", 0.1667, 0.8333, 0.1803], ["C", 0.0, 0.0, 0.1803], ["C", 0.1667, 0.3333, 0.1803], ["C", 0.3333, 0.6667, 0.1803], ["C", 0.3333, 0.1667, 0.1803], ["C", 0.5, 0.5, 0.1803], ["C", 0.6667, 0.8333, 0.1803], ["C", 0.5, 1.0, 0.1803], ["C", 0.6667, 0.3333, 0.1803], ["C", 0.8333, 0.6667, 0.1803], ["C", 0.8333, 0.1667, 0.1803], ["Si", 1.0, 0.5, 0.222], ["Si", 0.1667, 0.8333, 0.222], ["Si", 0.0, 0.0, 0.222], ["Si", 0.1667, 0.3333, 0.222], ["Si", 0.3333, 0.6667, 0.222], ["Si", 0.3333, 0.1667, 0.222], ["Si", 0.5, 0.5, 0.222], ["Si", 0.6667, 0.8333, 0.222], ["Si", 0.5, 1.0, 0.222], ["Si", 0.6667, 0.3333, 0.222], ["Si", 0.8333, 0.6667, 0.222], ["Si", 0.8333, 0.1667, 0.222], ["C", 0.1667, 0.6667, 0.2359], ["C", 0.3333, 0.0, 0.2359], ["C", 0.1667, 0.1667, 0.2359], ["C", 0.3333, 0.5, 0.2359], ["C", 0.5, 0.8333, 0.2359], ["C", 0.5, 0.3333, 0.2359], ["C", 0.6667, 0.6667, 0.2359], ["C", 0.8333, 0.0, 0.2359], ["C", 0.6667, 0.1667, 0.2359], ["C", 0.8333, 0.5, 0.2359], ["C", 0.0, 0.8333, 0.2359], ["C", 0.0, 0.3333, 0.2359], ["H", 0.1667, 0.6667, 0.2595], ["H", 0.3333, 0.0, 0.2595], ["H", 0.1667, 0.1667, 0.2595], ["H", 0.3333, 0.5, 0.2595], ["H", 0.5, 0.8333, 0.2595], ["H", 0.5, 0.3333, 0.2595], ["H", 0.6667, 0.6667, 0.2595], ["H", 0.8333, 0.0, 0.2595], ["H", 0.6667, 0.1667, 0.2595], ["H", 0.8333, 0.5, 0.2595], ["H", 0.0, 0.8333, 0.2595], ["H", 0.0, 0.3333, 0.2595], ["Ga", 0.8749, 0.0828, 0.8848], ["Ta", 0.8146, 0.7976, 0.762], ["O", 0.679, 0.8355, 0.9635], ["Ta", 0.4817, 0.328, 0.6685], ["O", 0.8315, 0.8658, 0.6934], ["O", 0.4766, 0.6719, 0.9058], ["O", 0.8537, 0.3694, 0.6866], ["O", 0.6155, 0.0043, 0.7947], ["O", 0.5299, 0.2071, 0.6919], ["Ta", 0.356, 0.9808, 0.7133], ["O", 0.781, 0.7974, 0.8023], ["O", 0.6618, 0.284, 0.7902], ["O", 0.4423, 0.7008, 0.7694], ["O", 0.2841, 0.4713, 0.7422], ["O", 0.2082, 0.4378, 0.8029], ["O", 0.3354, 0.6622, 0.6395], ["Ga", 0.4834, 0.8145, 0.8027], ["O", 0.6605, 0.8385, 0.6438], ["O", 0.9882, 0.8148, 0.7529], ["O", 0.7066, 0.973, 0.86], ["Ga", 0.8486, 0.0287, 0.7107], ["O", 0.1635, 0.4839, 0.9212], ["O", 0.4816, 0.3292, 0.8659], ["O", 0.0617, 0.8102, 0.8107], ["Ta", 0.1489, 0.6552, 0.9368], ["O", 0.829, 0.5876, 0.7905], ["O", 0.1676, 0.8047, 0.9641], ["O", 0.7751, 0.8923, 0.9043], ["O", 0.9761, 0.8092, 0.8603], ["O", 0.2806, 0.7491, 0.8017], ["Ta", 0.0924, 0.3845, 0.8367], ["O", 0.7094, 0.0713, 0.6969], ["Ta", 0.2892, 0.2524, 0.8764], ["O", 0.3574, 0.1905, 0.6403], ["Ga", 0.2176, 0.981, 0.8268], ["O", 0.9992, 0.5045, 0.9652], ["O", 0.7335, 0.601, 0.906], ["O", 0.9791, 0.6996, 0.686], ["O", 0.1707, 0.34, 0.964], ["O", 0.6667, 0.5301, 0.6839], ["Ga", 0.6685, 0.7143, 0.6776], ["O", 0.5388, 0.0427, 0.9631], ["O", 0.3287, 0.0361, 0.7938], ["O", 0.4552, 0.7499, 0.8429], ["O", 0.2113, 0.0029, 0.695], ["Ta", 0.8525, 0.6947, 0.829], ["O", 0.2647, 0.7878, 0.9086], ["Ga", 0.2325, 0.5684, 0.775], ["O", 0.3529, 0.37, 0.9145], ["Ta", 0.8322, 0.1411, 0.7857], ["O", 0.8193, 0.6638, 0.9637], ["O", 0.0161, 0.2137, 0.6986], ["O", 0.8372, 0.6601, 0.638], ["O", 0.5232, 0.0995, 0.7408], ["Ta", 0.6135, 0.7859, 0.8734], ["O", 0.6571, 0.6403, 0.7437], ["O", 0.7934, 0.5179, 0.8484], ["Ga", 0.2649, 0.7301, 0.8432], ["Ta", 0.001, 0.34, 0.6668], ["Ga", 0.1477, 0.0629, 0.9342], ["O", 0.2955, 0.1402, 0.9623], ["O", 0.6692, 0.3606, 0.6407], ["Ta", 0.8396, 0.5353, 0.669], ["O", 0.5137, 0.0098, 0.6399], ["O", 0.1314, 0.3318, 0.6392], ["O", 0.9813, 0.487, 0.6402], ["O", 0.3157, 0.6535, 0.9632], ["O", 0.4926, 0.6649, 0.697], ["O", 0.76, 0.4175, 0.7363], ["O", 0.8416, 0.189, 0.9636], ["O", 0.244, 0.39, 0.8606], ["O", 0.6924, 0.3439, 0.911], ["Ga", 0.0222, 0.2793, 0.9351], ["O", 0.1656, 0.8331, 0.6402], ["Ga", 0.4791, 0.6157, 0.7376], ["O", 0.1094, 0.5569, 0.8518], ["O", 0.3816, 0.8505, 0.6913], ["Ga", 0.5097, 0.1075, 0.782], ["Ga", 0.0733, 0.889, 0.6673], ["O", 0.8461, 0.2038, 0.9116], ["Ga", 0.3373, 0.6715, 0.6783], ["O", 0.4871, 0.5197, 0.9639], ["Ga", 0.1242, 0.7789, 0.7738], ["Ga", 0.8317, 0.854, 0.9419], ["Ta", 0.3648, 0.5249, 0.9333], ["Ga", 0.6641, 0.4427, 0.8791], ["O", 0.9618, 0.2104, 0.8545], ["O", 0.1998, 0.1176, 0.8463], ["O", 0.8389, 0.234, 0.7492], ["Ta", 0.8361, 0.4302, 0.7736], ["O", 0.838, 0.1726, 0.6411], ["O", 0.1701, 0.4917, 0.6879], ["O", 0.9695, 0.5999, 0.9162], ["O", 0.8032, 0.9639, 0.7491], ["O", 0.5451, 0.0545, 0.9049], ["O", 0.0711, 0.1637, 0.9096], ["Ga", 0.9314, 0.7332, 0.8962], ["Ga", 0.3544, 0.9723, 0.8937], ["O", 0.0109, 0.9864, 0.6423], ["O", 0.0618, 0.5748, 0.7668], ["Ga", 0.7843, 0.5106, 0.9377], ["O", 0.0007, 0.8724, 0.9241], ["O", 0.9744, 0.1093, 0.793], ["Ta", 0.6736, 0.1767, 0.9329], ["O", 0.9897, 0.0156, 0.9645], ["O", 0.4968, 0.4886, 0.6408], ["O", 0.2594, 0.8612, 0.7438], ["O", 0.6874, 0.3412, 0.9635], ["O", 0.9176, 0.3304, 0.8042], ["Ga", 0.2066, 0.3565, 0.7105], ["O", 0.6845, 0.688, 0.8525], ["Ga", 0.6616, 0.0131, 0.6589], ["O", 0.3042, 0.912, 0.8544], ["O", 0.2773, 0.0872, 0.9025], ["O", 0.3486, 0.335, 0.6938], ["Ga", 0.6952, 0.234, 0.7184]]}, "structure_after_r2scan": {"lattice_angstrom": [[9.228, 5.328, 0.0], [-9.228, 5.328, 0.0], [0.0, 0.0, 45.358]], "sites_fractional": [["Si", 0.9994, 0.4997, 0.6032], ["Si", 0.1666, 0.8326, 0.6049], ["Si", 0.0031, 0.9953, 0.6067], ["Si", 0.1641, 0.332, 0.6034], ["Si", 0.3331, 0.6656, 0.6046], ["Si", 0.3371, 0.17, 0.604], ["Si", 0.502, 0.5015, 0.6056], ["Si", 0.6646, 0.8324, 0.6047], ["Si", 0.4996, 0.0003, 0.604], ["Si", 0.6671, 0.336, 0.6043], ["Si", 0.8345, 0.6664, 0.6028], ["Si", 0.8345, 0.1666, 0.603], ["C", 0.1669, 0.6658, 0.5907], ["C", 0.3337, 0.001, 0.5909], ["C", 0.1667, 0.1655, 0.5915], ["C", 0.3338, 0.4984, 0.5911], ["C", 0.4998, 0.8331, 0.5904], ["C", 0.5019, 0.3362, 0.5902], ["C", 0.6667, 0.6678, 0.591], ["C", 0.835, 0.9987, 0.5919], ["C", 0.6679, 0.1685, 0.5907], ["C", 0.8338, 0.4996, 0.5898], ["C", 0.0005, 0.8323, 0.5901], ["C", 0.9988, 0.3332, 0.5896], ["Si", 0.1665, 0.6665, 0.5489], ["Si", 0.3333, 0.0001, 0.549], ["Si", 0.1665, 0.166, 0.5492], ["Si", 0.3337, 0.4994, 0.5491], ["Si", 0.4999, 0.8331, 0.5488], ["Si", 0.5003, 0.3341, 0.5487], ["Si", 0.6662, 0.667, 0.5489], ["Si", 0.8337, 0.9993, 0.5493], ["Si", 0.6668, 0.1672, 0.5488], ["Si", 0.8335, 0.4998, 0.5484], ["Si", 0.0003, 0.8335, 0.5488], ["Si", 0.9995, 0.3334, 0.5482], ["C", 0.1667, 0.5, 0.5349], ["C", 0.3333, 0.8333, 0.5349], ["C", 0.1667, 1.0, 0.5349], ["C", 0.3333, 0.3333, 0.5349], ["C", 0.5, 0.6667, 0.5349], ["C", 0.5, 0.1667, 0.5349], ["C", 0.6667, 0.5, 0.5349], ["C", 0.8333, 0.8333, 0.5349], ["C", 0.6667, 1.0, 0.5349], ["C", 0.8333, 0.3333, 0.5349], ["C", 0.0, 0.6667, 0.5349], ["C", 0.0, 0.1667, 0.5349], ["Si", 0.1667, 0.5, 0.4932], ["Si", 0.3333, 0.8333, 0.4932], ["Si", 0.1667, 1.0, 0.4932], ["Si", 0.3333, 0.3333, 0.4932], ["Si", 0.5, 0.6667, 0.4932], ["Si", 0.5, 0.1667, 0.4932], ["Si", 0.6667, 0.5, 0.4932], ["Si", 0.8333, 0.8333, 0.4932], ["Si", 0.6667, 1.0, 0.4932], ["Si", 0.8333, 0.3333, 0.4932], ["Si", 0.0, 0.6667, 0.4932], ["Si", 0.0, 0.1667, 0.4932], ["C", 0.1667, 0.6667, 0.4793], ["C", 0.3333, 0.0, 0.4793], ["C", 0.1667, 0.1667, 0.4793], ["C", 0.3333, 0.5, 0.4793], ["C", 0.5, 0.8333, 0.4793], ["C", 0.5, 0.3333, 0.4793], ["C", 0.6667, 0.6667, 0.4793], ["C", 0.8333, 0.0, 0.4793], ["C", 0.6667, 0.1667, 0.4793], ["C", 0.8333, 0.5, 0.4793], ["C", 0.0, 0.8333, 0.4793], ["C", 0.0, 0.3333, 0.4793], ["Si", 0.1667, 0.6667, 0.4376], ["Si", 0.3333, 0.0, 0.4376], ["Si", 0.1667, 0.1667, 0.4376], ["Si", 0.3333, 0.5, 0.4376], ["Si", 0.5, 0.8333, 0.4376], ["Si", 0.5, 0.3333, 0.4376], ["Si", 0.6667, 0.6667, 0.4376], ["Si", 0.8333, 0.0, 0.4376], ["Si", 0.6667, 0.1667, 0.4376], ["Si", 0.8333, 0.5, 0.4376], ["Si", 0.0, 0.8333, 0.4376], ["Si", 0.0, 0.3333, 0.4376], ["C", 1.0, 0.5, 0.4239], ["C", 0.1667, 0.8333, 0.4239], ["C", 0.0, 0.0, 0.4239], ["C", 0.1667, 0.3333, 0.4239], ["C", 0.3333, 0.6667, 0.4239], ["C", 0.3333, 0.1667, 0.4239], ["C", 0.5, 0.5, 0.4239], ["C", 0.6667, 0.8333, 0.4239], ["C", 0.5, 1.0, 0.4239], ["C", 0.6667, 0.3333, 0.4239], ["C", 0.8333, 0.6667, 0.4239], ["C", 0.8333, 0.1667, 0.4239], ["Si", 1.0, 0.5, 0.3821], ["Si", 0.1667, 0.8333, 0.3821], ["Si", 0.0, 0.0, 0.3821], ["Si", 0.1667, 0.3333, 0.3821], ["Si", 0.3333, 0.6667, 0.3821], ["Si", 0.3333, 0.1667, 0.3821], ["Si", 0.5, 0.5, 0.3821], ["Si", 0.6667, 0.8333, 0.3821], ["Si", 0.5, 1.0, 0.3821], ["Si", 0.6667, 0.3333, 0.3821], ["Si", 0.8333, 0.6667, 0.3821], ["Si", 0.8333, 0.1667, 0.3821], ["C", 0.1667, 0.6667, 0.3682], ["C", 0.3333, 0.0, 0.3682], ["C", 0.1667, 0.1667, 0.3682], ["C", 0.3333, 0.5, 0.3682], ["C", 0.5, 0.8333, 0.3682], ["C", 0.5, 0.3333, 0.3682], ["C", 0.6667, 0.6667, 0.3682], ["C", 0.8333, 0.0, 0.3682], ["C", 0.6667, 0.1667, 0.3682], ["C", 0.8333, 0.5, 0.3682], ["C", 0.0, 0.8333, 0.3682], ["C", 0.0, 0.3333, 0.3682], ["H", 0.1667, 0.6667, 0.3446], ["H", 0.3333, 0.0, 0.3446], ["H", 0.1667, 0.1667, 0.3446], ["H", 0.3333, 0.5, 0.3446], ["H", 0.5, 0.8333, 0.3446], ["H", 0.5, 0.3333, 0.3446], ["H", 0.6667, 0.6667, 0.3446], ["H", 0.8333, 0.0, 0.3446], ["H", 0.6667, 0.1667, 0.3446], ["H", 0.8333, 0.5, 0.3446], ["H", 0.0, 0.8333, 0.3446], ["H", 0.0, 0.3333, 0.3446], ["Si", 0.9985, 0.4987, 0.0013], ["Si", 0.1672, 0.8284, 0.9997], ["Si", 0.998, 0.0025, 0.0006], ["Si", 0.1664, 0.3325, 0.0004], ["Si", 0.3306, 0.6642, 0.0001], ["Si", 0.324, 0.159, 0.9976], ["Si", 0.4976, 0.5012, 0.0], ["Si", 0.6678, 0.8331, 0.9991], ["Si", 0.5053, 0.0056, 0.9988], ["Si", 0.6674, 0.3325, 0.0003], ["Si", 0.8299, 0.6645, 0.0002], ["Si", 0.8344, 0.1691, 0.0002], ["C", 0.1661, 0.6644, 0.0147], ["C", 0.3338, 0.9983, 0.0125], ["C", 0.1651, 0.1662, 0.0141], ["C", 0.332, 0.4995, 0.0142], ["C", 0.4995, 0.8337, 0.0119], ["C", 0.4964, 0.3303, 0.0114], ["C", 0.6652, 0.6659, 0.014], ["C", 0.8314, 0.0007, 0.014], ["C", 0.6684, 0.1685, 0.0145], ["C", 0.8318, 0.4998, 0.0141], ["C", 0.9999, 0.8332, 0.0126], ["C", 0.0006, 0.3331, 0.0142], ["Si", 0.1668, 0.6663, 0.0558], ["Si", 0.3335, 0.9997, 0.0547], ["Si", 0.1665, 0.1665, 0.0554], ["Si", 0.3329, 0.4999, 0.0556], ["Si", 0.4999, 0.8335, 0.0547], ["Si", 0.4989, 0.3323, 0.0545], ["Si", 0.6663, 0.6665, 0.0554], ["Si", 0.8328, 0.0002, 0.0554], ["Si", 0.667, 0.1669, 0.0556], ["Si", 0.8328, 0.5, 0.0556], ["Si", 0.0001, 0.8333, 0.055], ["Si", 0.0002, 0.333, 0.0556], ["C", 0.1667, 0.5, 0.0693], ["C", 0.3333, 0.8333, 0.0693], ["C", 0.1667, 1.0, 0.0693], ["C", 0.3333, 0.3333, 0.0693], ["C", 0.5, 0.6667, 0.0693], ["C", 0.5, 0.1667, 0.0693], ["C", 0.6667, 0.5, 0.0693], ["C", 0.8333, 0.8333, 0.0693], ["C", 0.6667, 1.0, 0.0693], ["C", 0.8333, 0.3333, 0.0693], ["C", 0.0, 0.6667, 0.0693], ["C", 0.0, 0.1667, 0.0693], ["Si", 0.1667, 0.5, 0.111], ["Si", 0.3333, 0.8333, 0.111], ["Si", 0.1667, 1.0, 0.111], ["Si", 0.3333, 0.3333, 0.111], ["Si", 0.5, 0.6667, 0.111], ["Si", 0.5, 0.1667, 0.111], ["Si", 0.6667, 0.5, 0.111], ["Si", 0.8333, 0.8333, 0.111], ["Si", 0.6667, 1.0, 0.111], ["Si", 0.8333, 0.3333, 0.111], ["Si", 0.0, 0.6667, 0.111], ["Si", 0.0, 0.1667, 0.111], ["C", 0.1667, 0.6667, 0.1249], ["C", 0.3333, 0.0, 0.1249], ["C", 0.1667, 0.1667, 0.1249], ["C", 0.3333, 0.5, 0.1249], ["C", 0.5, 0.8333, 0.1249], ["C", 0.5, 0.3333, 0.1249], ["C", 0.6667, 0.6667, 0.1249], ["C", 0.8333, 0.0, 0.1249], ["C", 0.6667, 0.1667, 0.1249], ["C", 0.8333, 0.5, 0.1249], ["C", 0.0, 0.8333, 0.1249], ["C", 0.0, 0.3333, 0.1249], ["Si", 0.1667, 0.6667, 0.1665], ["Si", 0.3333, 0.0, 0.1665], ["Si", 0.1667, 0.1667, 0.1665], ["Si", 0.3333, 0.5, 0.1665], ["Si", 0.5, 0.8333, 0.1665], ["Si", 0.5, 0.3333, 0.1665], ["Si", 0.6667, 0.6667, 0.1665], ["Si", 0.8333, 0.0, 0.1665], ["Si", 0.6667, 0.1667, 0.1665], ["Si", 0.8333, 0.5, 0.1665], ["Si", 0.0, 0.8333, 0.1665], ["Si", 0.0, 0.3333, 0.1665], ["C", 1.0, 0.5, 0.1803], ["C", 0.1667, 0.8333, 0.1803], ["C", 0.0, 0.0, 0.1803], ["C", 0.1667, 0.3333, 0.1803], ["C", 0.3333, 0.6667, 0.1803], ["C", 0.3333, 0.1667, 0.1803], ["C", 0.5, 0.5, 0.1803], ["C", 0.6667, 0.8333, 0.1803], ["C", 0.5, 1.0, 0.1803], ["C", 0.6667, 0.3333, 0.1803], ["C", 0.8333, 0.6667, 0.1803], ["C", 0.8333, 0.1667, 0.1803], ["Si", 1.0, 0.5, 0.222], ["Si", 0.1667, 0.8333, 0.222], ["Si", 0.0, 0.0, 0.222], ["Si", 0.1667, 0.3333, 0.222], ["Si", 0.3333, 0.6667, 0.222], ["Si", 0.3333, 0.1667, 0.222], ["Si", 0.5, 0.5, 0.222], ["Si", 0.6667, 0.8333, 0.222], ["Si", 0.5, 1.0, 0.222], ["Si", 0.6667, 0.3333, 0.222], ["Si", 0.8333, 0.6667, 0.222], ["Si", 0.8333, 0.1667, 0.222], ["C", 0.1667, 0.6667, 0.2359], ["C", 0.3333, 0.0, 0.2359], ["C", 0.1667, 0.1667, 0.2359], ["C", 0.3333, 0.5, 0.2359], ["C", 0.5, 0.8333, 0.2359], ["C", 0.5, 0.3333, 0.2359], ["C", 0.6667, 0.6667, 0.2359], ["C", 0.8333, 0.0, 0.2359], ["C", 0.6667, 0.1667, 0.2359], ["C", 0.8333, 0.5, 0.2359], ["C", 0.0, 0.8333, 0.2359], ["C", 0.0, 0.3333, 0.2359], ["H", 0.1667, 0.6667, 0.2595], ["H", 0.3333, 0.0, 0.2595], ["H", 0.1667, 0.1667, 0.2595], ["H", 0.3333, 0.5, 0.2595], ["H", 0.5, 0.8333, 0.2595], ["H", 0.5, 0.3333, 0.2595], ["H", 0.6667, 0.6667, 0.2595], ["H", 0.8333, 0.0, 0.2595], ["H", 0.6667, 0.1667, 0.2595], ["H", 0.8333, 0.5, 0.2595], ["H", 0.0, 0.8333, 0.2595], ["H", 0.0, 0.3333, 0.2595], ["Ga", 0.8656, 0.0692, 0.8844], ["Ta", 0.8094, 0.778, 0.76], ["O", 0.6797, 0.8335, 0.9635], ["Ta", 0.4875, 0.3173, 0.6693], ["O", 0.8141, 0.8372, 0.6906], ["O", 0.4736, 0.6605, 0.906], ["O", 0.8524, 0.3589, 0.6865], ["O", 0.6139, 0.9795, 0.7937], ["O", 0.5268, 0.1917, 0.6919], ["Ta", 0.3496, 0.9634, 0.7138], ["O", 0.7741, 0.7681, 0.8001], ["O", 0.6646, 0.2591, 0.7907], ["O", 0.4418, 0.6785, 0.7687], ["O", 0.2808, 0.452, 0.7413], ["O", 0.2069, 0.4147, 0.8025], ["O", 0.3344, 0.6598, 0.6396], ["Ga", 0.482, 0.7896, 0.8025], ["O", 0.6572, 0.8345, 0.6423], ["O", 0.9795, 0.7868, 0.7515], ["O", 0.6916, 0.959, 0.8614], ["Ga", 0.84, 0.0032, 0.7079], ["O", 0.1605, 0.4752, 0.9213], ["O", 0.4769, 0.3129, 0.8673], ["O", 0.061, 0.793, 0.8097], ["Ta", 0.148, 0.6487, 0.9374], ["O", 0.8335, 0.5619, 0.7918], ["O", 0.1677, 0.8014, 0.9639], ["O", 0.7748, 0.8801, 0.904], ["O", 0.9782, 0.7905, 0.8595], ["O", 0.2805, 0.7272, 0.8013], ["Ta", 0.0913, 0.3642, 0.8363], ["O", 0.7076, 0.0585, 0.6958], ["Ta", 0.283, 0.2333, 0.8772], ["O", 0.3591, 0.1924, 0.64], ["Ga", 0.2156, 0.9629, 0.8265], ["O", 0.9964, 0.502, 0.9654], ["O", 0.7305, 0.5901, 0.9057], ["O", 0.9812, 0.6914, 0.6859], ["O", 0.1718, 0.3362, 0.9639], ["O", 0.666, 0.5079, 0.685], ["Ga", 0.6527, 0.6855, 0.6717], ["O", 0.5379, 0.0382, 0.9634], ["O", 0.3313, 0.024, 0.7943], ["O", 0.4526, 0.728, 0.8427], ["O", 0.2069, 0.99, 0.6956], ["Ta", 0.8506, 0.6758, 0.8288], ["O", 0.2636, 0.7764, 0.9084], ["Ga", 0.233, 0.5476, 0.7749], ["O", 0.3517, 0.3597, 0.9144], ["Ta", 0.8275, 0.1148, 0.7843], ["O", 0.8169, 0.6585, 0.9636], ["O", 0.0115, 0.1963, 0.6972], ["O", 0.8313, 0.6544, 0.6389], ["O", 0.5194, 0.0807, 0.7406], ["Ta", 0.6113, 0.771, 0.8741], ["O", 0.6524, 0.6166, 0.7432], ["O", 0.7853, 0.5001, 0.8486], ["Ga", 0.2637, 0.7116, 0.8429], ["Ta", 0.9971, 0.3265, 0.6666], ["Ga", 0.1468, 0.052, 0.9349], ["O", 0.2948, 0.1352, 0.9624], ["O", 0.6682, 0.3532, 0.6407], ["Ta", 0.8428, 0.5268, 0.6692], ["O", 0.511, 0.0074, 0.6397], ["O", 0.1322, 0.3266, 0.6391], ["O", 0.9806, 0.4805, 0.6404], ["O", 0.3128, 0.6469, 0.9633], ["O", 0.4895, 0.6491, 0.696], ["O", 0.7558, 0.3953, 0.7371], ["O", 0.8412, 0.1859, 0.9637], ["O", 0.2394, 0.3727, 0.8609], ["O", 0.6965, 0.3356, 0.9111], ["Ga", 0.0228, 0.2696, 0.9347], ["O", 0.1637, 0.829, 0.6401], ["Ga", 0.4768, 0.5956, 0.7362], ["O", 0.1045, 0.5371, 0.8497], ["O", 0.3776, 0.8354, 0.6917], ["Ga", 0.509, 0.0865, 0.7821], ["Ga", 0.0693, 0.8816, 0.667], ["O", 0.8452, 0.1907, 0.9116], ["Ga", 0.3342, 0.6569, 0.6783], ["O", 0.4857, 0.5139, 0.964], ["Ga", 0.1138, 0.7519, 0.773], ["Ga", 0.8313, 0.8457, 0.9425], ["Ta", 0.3602, 0.512, 0.9337], ["Ga", 0.6601, 0.4285, 0.8798], ["O", 0.9565, 0.1869, 0.8531], ["O", 0.2006, 0.1015, 0.8462], ["O", 0.8381, 0.2144, 0.7483], ["Ta", 0.8372, 0.4066, 0.7738], ["O", 0.8358, 0.166, 0.6408], ["O", 0.1666, 0.478, 0.688], ["O", 0.9689, 0.5936, 0.9163], ["O", 0.7985, 0.9442, 0.7466], ["O", 0.5439, 0.047, 0.9053], ["O", 0.0756, 0.1555, 0.9094], ["Ga", 0.9282, 0.7243, 0.8962], ["Ga", 0.3545, 0.9593, 0.8932], ["O", 0.0101, 0.9836, 0.6424], ["O", 0.0615, 0.5522, 0.7661], ["Ga", 0.7858, 0.5038, 0.9381], ["O", 0.9987, 0.8642, 0.9238], ["O", 0.9625, 0.0723, 0.7916], ["Ta", 0.673, 0.1685, 0.9335], ["O", 0.9889, 0.01, 0.9643], ["O", 0.5159, 0.5067, 0.6423], ["O", 0.2535, 0.8441, 0.7442], ["O", 0.6857, 0.3352, 0.9636], ["O", 0.9179, 0.3043, 0.8028], ["Ga", 0.2029, 0.3397, 0.7093], ["O", 0.6904, 0.683, 0.852], ["Ga", 0.6561, 0.003, 0.6579], ["O", 0.3033, 0.8944, 0.8541], ["O", 0.2747, 0.0712, 0.9029], ["O", 0.3501, 0.3251, 0.6932], ["Ga", 0.693, 0.2147, 0.7188]]}, "definitions": "The barrier for holes is the channel's valence edge less the insulator's, and that for electrons is the insulator's conduction edge less the channel's. By our own rule, the glass's valence edge passes over one filled level for every 20 anions, which in oxides usually puts it 0.2 to 0.7 eV under the highest, and with nitrogen can put it further. Its conduction edge passes over up to as many empty levels that are spread over fewer than ten atoms.", "run_times": ["r²SCAN and HSE06 on the channel's crystal (8 atoms): 8 s on 16 vCPUs (Intel Xeon).", "melt, quench and vibrations of the glass with PET-MAD, 6 runs (110 atoms): 1,133 to 1,298 s each on 4 vCPUs (Intel Xeon).", "r²SCAN relaxation of the glass in the DFT code, 6 runs (110 atoms): 248 to 396 s each on 16 vCPUs (AMD EPYC, Intel Xeon).", "levels of the glass in the DFT code, once with HSE06 and twice with dielectric-dependent PBE0, 6 runs (110 atoms): 344 to 570 s each on 16 vCPUs (AMD EPYC).", "melt and quench of the insulator on the channel with PET-MAD, 10 runs (284 atoms): 977 to 1,609 s each on 16 vCPUs (AMD EPYC, Intel Xeon).", "r²SCAN relaxation of the stack in the DFT code, 10 runs (380 atoms): 268 to 787 s each on 16 vCPUs (Intel Xeon)."]}